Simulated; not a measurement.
{"formula": "Pd4AuAl", "space_group": "C2/m", "property": "Mössbauer parameters", "of": {"nucleus": "197Au"}, "method": {"name": "r²SCAN", "program": "dft", "known_error": "Those of linear gold(I) were 11 to 38% too small, and those of square-planar gold(III) up to 1.9 mm/s off, most of all where the measured one is near zero."}, "notes": ["Spin–orbit coupling is left out, which can move the gradients at and beside Au. In our tests it moved some heavy elements' by next to nothing, and Bi's in Bi₂Se₃ by over half."], "structure": {"cell": {"a": 9.337, "b": 8.5, "c": 4.701, "beta": 103.85}, "sites": [["Pd", "8j", 0.1136, 0.1587, 0.3525], ["Pd", "8j", 0.1315, 0.3345, 0.8696], ["Au", "4i", 0.371, 0, 0.6313], ["Al", "4i", 0.1315, 0, 0.8644]], "relaxed_in": "r²SCAN", "starting_structure": "a calculated one from the Alexandria database"}, "values": {"sites": {"Au": {"isomer_shift_mm_per_s": null, "quadrupole_splitting_mm_per_s": -0.71, "Vzz_1e21_V_per_m2": -6.18, "asymmetry": 0.74, "Vzz_axis": "at 83° to its shortest bond (to Al)"}}}, "ground_state": {"method": "r²SCAN", "program": "dft", "energy_above_hull_meV_per_atom": 32, "magnetic_order": "none"}, "notes_on_the_results": {"notes": ["The parameters are for atoms at rest. Velocities are for the γ ray of 77.3 keV. The splitting has the sign of eQVzz, for the ground level's tabulated quadrupole moment Q of +547 mb (Stone, IAEA, INDC(NDS)-0833, 2021).", "At Au the isomer shift comes out as +1.42 mm/s.", "By Löwdin's projections in the DFT code, Au's d orbitals hold 9.68 electrons, and dxy + dx²−y² − (dxz + dyz)/2 − dz² is −0.02, with z along the axis of Vzz. These counts move charge from anions to cations, so they compare only between sites with like neighbours, and to about 0.03 electron. A positive imbalance makes Vzz more positive, but uneven p orbitals, which aren't counted, often outweigh it.", "The isomer shift is against a source in Pt, from the density at the nucleus by a straight line that is fitted to the measured shifts of 12 sites. It misses those by nearly a fifth of their range, so the shift isn't given as a value."]}, "run_times": {"this_property": ["r²SCAN single point with electric field gradients (12 atoms, 1,183 k-points): 41 s on 16 vCPUs (Intel Xeon).", "r²SCAN single point with electric field gradients on a coarser k-mesh as a check (12 atoms, 576 k-points): 82 s on 4 vCPUs (Intel Xeon).", "r²SCAN single point (12 atoms, 576 k-points): 21 s on 16 vCPUs (AMD EPYC).", "Together these used 22 vCPU-minutes."]}}